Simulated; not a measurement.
{"formula": "Zr6FeRu5", "space_group": "Immm", "property": "Bader charges", "method": {"name": "r²SCAN, with Bader's analysis of the density", "program": "our DFT code", "known_error": "In our tests on over 100 crystals, our DFT code's and VASP's mean charges of an element differed by 0.01 e in the median, and by about 0.3 e at most, in perchlorates, where our DFT code's match a calculation with all the electrons."}, "notes": ["Sites are numbered by element in the order of the structure's list, and are given only where an element's atoms differ by 0.05 e or more.", "A Bader charge is not an oxidation state: in a salt it's usually smaller, and in an alloy it also counts how the atoms share the space.", "Our own script averages the atoms' charges, and gives any maximum of the density on a bond between two like atoms of a non-metal or metalloid to those atoms.", "Electrons between the atoms, as in an electride, count as an atom's unless the density has a maximum there.", "The remaining notes are on the crystal's structure and ground state.", "r²SCAN puts the magnetic metals Cr, Fe and Co too low in energy beside many of their compounds, so one that has been made can seem unstable, most of all where that element is among its competing phases.", "r²SCAN can give a metal moments that are too large, or that the real one lacks, and can choose the wrong order."], "structure": {"cell": {"a": 4.593, "b": 6.504, "c": 13.781}, "sites": [["Zr", "4g", 0, 0.2476, 0], ["Zr", "8l", 0, 0.2514, 0.3345], ["Fe", "2b", 0, 0.5, 0.5], ["Ru", "2c", 0.5, 0.5, 0], ["Ru", "4i", 0, 0, 0.1668], ["Ru", "4j", 0.5, 0, 0.3332]], "relaxed_in": "r²SCAN", "starting_structure": "a calculated one from the Alexandria database"}, "values": {"mean_charges_e": {"Zr": 1.5, "Fe": -0.97, "Ru": -1.61}, "charges_of_unlike_sites_e": {"Ru1": -1.66, "Ru2": -1.67, "Ru3": -1.53}, "mean_basin_volumes_Å3": {"Zr": 13.3, "Fe": 17.2, "Ru": 21.8}}, "ground_state": {"method": "r²SCAN", "program": "our DFT code", "energy_above_hull_meV_per_atom": 25, "magnetic_order": "antiferromagnetic"}, "run_times": {"this_property": ["Our DFT code, r²SCAN single point with Bader charges (24 atoms, 240 k-points, spin-polarised): 2.3 min on 16 vCPUs (AMD EPYC)."]}}